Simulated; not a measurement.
{"formula": "Au2ZnIn", "space_group": "Pmmn", "property": "orbital make-up of the electronic states", "method": {"name": "r²SCAN, with Löwdin's projections of the states", "program": "our DFT code", "known_error": "In our tests on 61 crystals, our DFT code and VASP agreed within 0.05 eV on a centre and 1 point on a share nine times in ten, but another choice of orbitals often changes a share by 10 to 60% of itself, and typically moves a centre by 0.1 eV, or by 0.3 for an early metal's d and 0.7 for a metal's p."}, "notes": ["Our DFT code projects the states on free atoms' orbitals, made orthogonal by Löwdin's method, and our own script averages over energy, so counts and shares are approximate.", "A shell's centre is the mean energy of the middle 80% of its filled states, over all its element's atoms, and its marks are the means around their 10% and 90% points. Its count includes its share of the bonds, so a formally empty shell has one too.", "In our tests against measurement (in arXiv:1505.05245 and arXiv:2007.11150), r²SCAN put the d states of Zn and Cd 1.6 to 3.2 eV too high.", "Energies are from the Fermi level, and states are counted down to −12 eV, or −17 for Zn 3d, In 5s and In 5p. A shell may have gaps between its marks, so its centre is a mean and needn't be a level. Weight in a distant band can pull a mark far out, and the centre too.", "Densities of states are of both spins, and are converged to about 5%, except beside narrow peaks and in dips. Those at the Fermi level are averaged over about 0.1 eV, so beside a steep edge they take in its tail.", "The rest of the states lies in shells that aren't named, such as most elements' outer s, or in no orbital, as between the atoms. Most metals' empty p shells aren't projected on, so their neighbours' counts and shares take in part of that weight.", "These states are calculated without spin–orbit coupling, which would split Au 5d and In 5p."], "structure": {"origin_choice": 2, "cell": {"a": 4.373, "b": 5.64, "c": 6.43}, "sites": [["Au", "4e", 0.25, 0.503, 0.221], ["Zn", "2a", 0.25, 0.25, 0.8698], ["In", "2b", 0.25, 0.75, 0.6135]], "relaxed_in": "r²SCAN", "starting_structure": "a calculated one from the Alexandria database"}, "values": {"filled_shells": {"Au 5d": {"electrons_per_atom": 9.7, "centre_eV": -4.95, "lower_mark_eV": -6.7, "upper_mark_eV": -3.7}, "Zn 3d": {"electrons_per_atom": 10.0, "centre_eV": -7.56, "lower_mark_eV": -7.8, "upper_mark_eV": -6.5}, "In 5s": {"electrons_per_atom": 1.5, "centre_eV": -5.34, "lower_mark_eV": -8.6, "upper_mark_eV": -1.1}, "In 5p": {"electrons_per_atom": 2.3, "centre_eV": -3.57, "lower_mark_eV": -7.5, "upper_mark_eV": -0.4}}, "states_at_the_fermi_level_per_eV_per_atom": 0.32, "mean_states_per_eV_per_atom_in_ranges_from_the_fermi_level": {"−1.5 to 0 eV": 0.31, "−0.3 to 0 eV": 0.35, "0 to 0.3 eV": 0.31, "0 to 1.5 eV": 0.3}, "shares_at_the_fermi_level_percent": {"In 5p": 37, "Au 5d": 14, "In 5s": 9, "the rest": 39}, "states_at_the_fermi_level_per_eV_per_atom_of_its_element": {"Au 5d": 0.09, "Zn 3d": 0.005, "In 5s": 0.11, "In 5p": 0.48}}, "ground_state": {"method": "r²SCAN", "program": "our DFT code", "energy_above_hull_meV_per_atom": 35, "magnetic_order": "none"}, "notes_on_the_results": {"notes": ["Within 1.5 eV of the Fermi level the density of states, per eV and atom and averaged over about 0.1 eV, is highest (0.38) at −0.25 eV. Within 1.5 eV of the Fermi level it is lowest (0.24) at the upper end of that range."]}, "run_times": {"this_property": ["Our DFT code, r²SCAN single point with density of states (8 atoms, 336 k-points, 1,800-point k-mesh for the density of states): 24 s on 16 vCPUs (AMD EPYC)."]}}